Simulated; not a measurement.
{"formula": "AgNbF6", "space_group": "R-3", "property": "elastic stiffness", "method": {"name": "r²SCAN, from the stresses under strains of about 1% with the atoms relaxed, at 0 K", "program": "dft", "known_error": "In our tests of r²SCAN on semiconductors and insulators without moments, the bulk modulus was typically 6% from the measured one (167 crystals), and the shear modulus 4%, mostly too high (57)."}, "notes": ["The constants are the independent ones, in Voigt's notation, with x along a and y in the plane of a and b.", "The first three moduli are a polycrystal's, as Hill's means of Reuss's and Voigt's bounds, and they give the sound speeds and the Debye temperature. The hydrostatic bulk modulus is a single crystal's, in the limit of zero pressure. The minimum conductivity is Cahill's estimate of what vibrations alone would carry in the same solid fully disordered, at high temperature, and isn't the crystal's.", "An elastically stable crystal can still have unstable vibrations.", "The remaining notes are on the crystal's structure and ground state.", "r²SCAN puts Cu's and Ag's filled d levels too high, so such a compound's gap is typically 1 to 2 eV too narrow, and can close."], "caution": "Some of these results are doubtful; see the notes after them.", "structure": {"cell": {"a": 5.269, "c": 16.011}, "sites": [["Ag", "3a", 0, 0, 0], ["Nb", "3b", 0, 0, 0.5], ["F", "18f", -0.0013, 0.2936, 0.5694]], "relaxed_in": "r²SCAN", "starting_structure": "a calculated one from the Alexandria database"}, "values": {"bulk_modulus_GPa": 11.2, "shear_modulus_GPa": 5.3, "young_modulus_GPa": 13.8, "poisson_ratio": 0.3, "elastically_stable": true, "elastic_constants_GPa": {"C11": 18.2, "C12": 3.6, "C13": 10.4, "C33": 18.8, "C44": 11.1, "C14": -5.9, "C15": -4.5}, "density_g_per_cm3": 4.07, "hydrostatic_bulk_modulus_GPa": 10.9, "bulk_modulus_bounds_GPa": [10.9, 11.6], "shear_modulus_bounds_GPa": [2.7, 8.0], "universal_anisotropy_index": 9.9, "bulk_over_shear_modulus": 2.11, "young_moduli_along_x_y_z_GPa": [6.4, 6.4, 8.9], "linear_compressibilities_along_x_y_z_per_TPa": [43.4, 43.4, 5.17], "longitudinal_sound_speed_km_per_s": 2.12, "transverse_sound_speed_km_per_s": 1.14, "mean_sound_speed_km_per_s": 1.28, "debye_temperature_K": 151, "minimum_lattice_thermal_conductivity_W_per_m_K": 0.39}, "ground_state": {"method": "r²SCAN", "program": "dft", "energy_above_hull_meV_per_atom": 5, "magnetic_order": "none"}, "notes_on_the_results": {"notes": ["The crystal is so anisotropic that its polycrystal's shear modulus, and what follows from that, is only a rough guide.", "The remaining notes are on the crystal's structure and ground state.", "The crystal lies 5 meV per atom above another structure of this formula, one from the Materials Project in space group P4_2/mcm."]}, "run_times": {"this_property": ["r²SCAN relaxation in a fixed cell for the elastic constants, 4 runs (8 atoms, 196 k-points): from 9 s (4 steps) to 15 s (5 steps) on 16 vCPUs, summing to 49 s.", "r²SCAN relaxation in a fixed cell for the elastic constants (8 atoms, 196 k-points, 1 step): 12 s on 4 vCPUs (AMD EPYC).", "Together these used 14 vCPU-minutes."]}}